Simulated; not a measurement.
{"formula": "In2SnGeBr6", "space_group": "P4mm", "property": "Mössbauer parameters", "of": {"nucleus": "119Sn"}, "method": {"name": "r²SCAN+rVV10", "program": "dft", "known_error": "In our tests its isomer shifts missed 27 measured ones by 0.12 mm/s on average, and its splittings were typically a quarter off, and too large for tin(II)."}, "notes": ["The parameters are for atoms at rest. Velocities are for the γ ray of 23.87 keV. The splitting has the sign of eQVzz, for the excited level's tabulated quadrupole moment Q of −132 mb (Stone, IAEA, INDC(NDS)-0833, 2021).", "The isomer shift is against CaSnO₃ or SnO₂, from the density at the nucleus by a straight line that is fitted to the measured shifts of 27 sites. How well it ranks similar crystals hasn't been tested.", "Spin–orbit coupling is left out, which can move the gradients at and beside In and Sn. In our tests it moved some heavy elements' by next to nothing, and Bi's in Bi₂Se₃ by over half.", "The remaining notes are on the crystal's structure and ground state.", "With spin–orbit coupling a gap in r²SCAN+rVV10 is usually too narrow, so it needn't be nearer the real one than the gap without."], "caution": "The crystal's structure or ground state is in some doubt; see the notes after the results.", "values": {"sites": {"Sn": {"isomer_shift_mm_per_s": 3.98, "quadrupole_splitting_mm_per_s": 0.32, "Vzz_1e21_V_per_m2": -3.88, "asymmetry": 0, "Vzz_axis": "along c (towards a neighbouring Br)"}}}, "structure": {"cell": {"a": 7.932, "c": 5.719}, "sites": [["In", "2c", 0.5, 0, 0], ["Sn", "1a", 0, 0, 0.3606], ["Ge", "1b", 0.5, 0.5, 0.3712], ["Br", "1a", 0, 0, 0.8481], ["Br", "1b", 0.5, 0.5, 0.8037], ["Br", "4d", 0.2563, 0.2563, 0.3129]], "relaxed_in": "r²SCAN+rVV10", "starting_structure": "a calculated one from the Alexandria database"}, "ground_state": {"method": "r²SCAN+rVV10", "program": "dft", "energy_above_hull_meV_per_atom": 159, "magnetic_order": "none"}, "notes_on_the_results": {"notes": ["By Löwdin's projections, Sn's valence shell holds 1.89 s and 1.56 p electrons, of which the p orbital along the axis of Vzz holds 0.54 electrons, and the two across it 0.51 each on average. These counts move charge from anions to cations, so they compare only between sites with like neighbours, and to about 0.03 electron. In our tests an imbalance of under 0.2 electron followed the gradient poorly. In a few test crystals an s electron was worth about +3.6 mm/s of shift, and a p electron −0.4.", "The remaining notes are on the crystal's structure and ground state.", "The crystal's strongest bonds, judged by their lengths, formed layers before its relaxation, and now form a three-dimensional network.", "At its size, the gap in r²SCAN+rVV10 is typically 20 to 40% too narrow, by our tests, and can be under half the real one."]}, "run_times": {"this_property": ["r²SCAN+rVV10 single point with electric field gradients (10 atoms, 175 k-points): 30 s on 4 vCPUs (Intel Xeon).", "r²SCAN+rVV10 single point (10 atoms, 175 k-points): 33 s on 4 vCPUs (Intel Xeon).", "Together these used 4.2 vCPU-minutes."]}}